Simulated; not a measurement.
{"formula": "Rb2TcI2Br4", "space_group": "C2/m", "property": "magnetocrystalline anisotropy and orbital moments", "method": {"name": "r²SCAN with spin–orbit coupling, in the projected form, by second variation", "program": "dft", "known_error": "On insulators with first-row d³ or high-spin d⁵ ions in our tests, it missed the measured anisotropy by up to 0.35 meV per magnetic atom. On eight of those in the DFT code, second variation missed by up to 0.13 meV, which was half of that crystal's measured value, and gave the wrong sign for one with a tiny anisotropy. r²SCAN has no unique form for spins that can tilt. On 60 random magnets with small cells, in the DFT code but with older PAW data and coarser k-meshes, the spin–orbit part in its multicollinear form, which we trust less, differed from the projected form's by a median of 21%, and had the other sign for 6. In the projected form, second variation came within 10% of self-consistent runs for 56 of the 58 of those that had both."}, "notes": ["With 4d and 5d ions we have set three insulators against measurements, whose sizes are uncertain by a factor of two or three. For SrRu₂O₆ and NaOsO₃ r²SCAN gave the measured easy axis, but a smaller size, by up to about five times, or fifteen with canting left out. For (NH₄)₂ReF₆, with rubidium standing in for its ammonium, it gave about twice the size that a powder's susceptibility suggests, and the other sign.", "The anisotropy is for 0 K, and includes the dipolar energy. We haven't tested the orbital moments against measurements.", "The remaining notes are on the crystal's structure and ground state.", "Without a U, the gap in r²SCAN+rVV10 of a compound with moments on an open d shell can be several times too narrow.", "With spin–orbit coupling a gap in r²SCAN+rVV10 is usually too narrow, so it needn't be nearer the real one than the gap without.", "r²SCAN+rVV10 can choose the wrong magnetic order, or give one to a crystal that really has none."], "caution": "Some of these results are doubtful; see the notes after them.", "values": {"anisotropy_constant_MJ_per_m3": 0.0013, "anisotropy_energy_meV_per_magnetic_atom": 0.0026, "hard_axis": "[0.90 0 1]", "direction_is_clear_of_the_known_error": false, "orbital_moments_μB": {"spins along [−0.06 0 1]": {"Tc": 0.068, "Br": 0.004}, "spins along b": {"Tc": 0.068, "Br": 0.004}}}, "structure": {"cell": {"a": 13.174, "b": 7.555, "c": 7.584, "beta": 124.99}, "sites": [["Rb", "4i", 0.2501, 0, 0.7644], ["Tc", "2a", 0, 0, 0], ["I", "4i", 0.2532, 0, 0.2779], ["Br", "8j", 0.0115, 0.2358, 0.7768]], "relaxed_in": "r²SCAN+rVV10", "starting_structure": "a calculated one from the Alexandria database"}, "ground_state": {"method": "r²SCAN+rVV10", "program": "dft", "energy_above_hull_meV_per_atom": 9, "magnetic_order": "antiferromagnetic"}, "notes_on_the_results": {"notes": ["In the calculated order, spins are parallel out to 7.55 Å, and opposed in 2/3 of the Tc–Tc pairs at 7.59 Å and in all at 7.61 Å. The real crystal's pattern can be another.", "Spin–orbit coupling is added to the collinear state by second variation. In r²SCAN the spin moments within atomic spheres are Tc ±2.21, Br ±0.03 μB. Without spin–orbit coupling, and on a rough k-mesh, the gap is about 1.6 eV.", "The easiest direction comes out as [−0.06 0 1]. Spins along b cost 0.003 meV per magnetic atom more, and along [0.90 0 1], the hardest, 1.515. The barrier between the first two is K = 0.001 MJ/m³. K is less than semilocal functionals usually miss by in an insulator, so which direction is easier isn't settled.", "In meV per magnetic atom, the energy along b less that along [−0.06 0 1] is made of +0.0026 from spin–orbit coupling in second variation and −0.0001 from the dipolar fields between the atoms (without a sample's shape). Half the change in each element's spin–orbit energy is Rb +0.0011, Tc −0.0050, I +0.0036, Br +0.0029. That splits what two elements cause together equally between them, and would add up to the first part if second order were exact.", "Orbital moments are means over a site's atoms, projected on orthogonalised (Löwdin) atomic orbitals, in second variation, and positive where parallel to the atom's spin.", "The dipolar part is summed over the spin density of the run without spin–orbit coupling. It leaves out each atom's field on itself, taking an atom to be all the points that lie nearest to it.", "In its projected form, r²SCAN sees the spin density only along the direction that is being tested, so a tilt of the spins away from that direction has no exchange field.", "The finest k-mesh has 144 points, with a smearing of 0.05 eV. The directions are compared by their free energies at that smearing. The PAW data and the cutoff, of 528 eV, are the defaults of the DFT code."]}, "run_times": {"this_property": ["r²SCAN single point (18 atoms, 18 k-points, spin-polarised): 13 s on 8 vCPUs (Intel Xeon).", "NumPy and SciPy, dipolar sum over the spin density: 10 s on 8 vCPUs (Intel Xeon).", "r²SCAN single point with force-theorem magnetic anisotropy, continued from the converged state, 2 runs (18 atoms, 18 k-points, spin-polarised): 36 s and 1.8 min (144-point k-mesh for the non-self-consistent bands) on 8 vCPUs (Intel Xeon).", "Together these used 22 vCPU-minutes."]}}